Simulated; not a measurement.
{"formula": "TaNiGe", "space_group": "Pnma", "property": "surface energy and work function", "of": {"face": "(0 0 1)", "termination": "Ni, with Ge at 0.28 Å beneath it as cut"}, "method": {"name": "r²SCAN on a slab", "program": "dft", "known_error": "In our r²SCAN tests, work functions were 0.2 eV too low on average and up to 0.7 (37 faces of 16 crystals), and five elements' mean surface energies within 21% of measurement; compounds' are untested."}, "notes": ["The slab has no spin, so any moment that Ni would take up at the face is left out.", "The surface stress is rough: in our test on one face of a metal, it went from 0.8 to 1.9 N/m with the mesh and the thickness.", "The slab is bare and stoichiometric. A learned potential (PET-OMat) chose its cut and starting positions, from which r²SCAN relaxed it. A reconstruction may have been missed, and no other thickness was tried.", "The values leave out spin–orbit coupling."], "structure": {"cell": {"a": 6.26, "b": 3.746, "c": 7.15}, "sites": [["Ta", "4c", 0.0146, 0.25, 0.1763], ["Ni", "4c", 0.1636, 0.25, 0.5738], ["Ge", "4c", 0.2857, 0.25, 0.8866]], "relaxed_in": "r²SCAN", "starting_structure": "a calculated one from the Materials Project", "slab": {"atoms": 24, "thickness_A": 14.3, "surface_cell": {"a": 3.75, "b": 6.26, "gamma": 90.0}}}, "values": {"surface_energy_J_per_m2": 2.39, "work_function_eV": 4.62, "tensile_surface_stress_averaged_over_directions_N_per_m": 2.8, "outer_atoms_move_out_from_slab_middle_A": {"Ni": -0.17}}, "ground_state": {"method": "r²SCAN", "program": "dft", "energy_above_hull_meV_per_atom": 0, "magnetic_order": "none"}, "notes_on_the_results": {"notes": ["The cut breaks 17.1 Ni–Ge (2.32 Å), 17.1 Ta–Ni (2.83 to 2.99 Å), 8.5 Ta–Ge (2.68 Å) and 8.5 Ta–Ta (3.15 Å) bonds per nm², for the two new faces together."]}, "run_times": {"this_property": ["The learned potential PET-OMat, first guess at the structure, which DFT may not use (12 atoms): 9 s on 4 vCPUs (Intel Xeon).", "The learned potential PET-OMat, screening and relaxations of candidate slabs, 3 runs (at most 112 atoms): from 39 s (1 face) to 2.8 min (14 faces) on 16 vCPUs (Intel Xeon), summing to 4.3 min.", "r²SCAN relaxation in a fixed cell (60 atoms, 24 k-points, cell with vacuum, 6 steps): 2.7 min on 16 vCPUs (Intel Xeon).", "r²SCAN single point (60 atoms, 48 k-points, cell with vacuum): 5 s on one H100 GPU.", "r²SCAN single point (12 atoms, 1,296 k-points): 5.0 min on 4 vCPUs (AMD EPYC 7R43).", "r²SCAN relaxation in a fixed cell, 2 runs (cell with vacuum, 7 steps): 55 s (24 atoms, 60 k-points) and 3.0 min (48 atoms, 30 k-points) on 16 vCPUs (Intel Xeon).", "r²SCAN single point, 4 runs: from 33 s (12 atoms, 1,350 k-points) to 2.7 min (48 atoms, 64 k-points, cell with vacuum) on 16 vCPUs (Intel Xeon), summing to 5.6 min.", "Together these used 4.8 vCPU-hours and 5 s of an H100.", "These runs were for 3 cuts of its faces together."]}}